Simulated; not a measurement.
{"formula": "BaAlSn", "space_group": "Pnma", "property": "optical response and colour of a metal", "method": {"name": "r²SCAN", "program": "dft", "known_error": "In our tests on 21 metals, its reflectance near 633 nm missed the measured one by 4 percentage points in the median, but by 19 to 28 in copper, TiN and AuAl₂, and in an earlier test by 38 in VN."}, "notes": ["The spectrum is that of independent particles, without local fields or spin–orbit coupling. The free electrons' damping isn't calculated, but taken as 0.1 eV. The transitions between bands are smeared by 0.1 eV, and their lifetimes, which would smooth peaks and dips, are left out.", "A reflectance is a flat surface's at normal incidence, and the colour is that of its mirror reflection in daylight. They and ε are means over polarisations. The film is free-standing and has that mean ε, and the sunlight is AM1.5G. The sphere is far smaller than the wavelength, and a value for a range is a mean over photon energy. The dip is the lowest clear local minimum from 390 to 750 nm, and its place is only rough.", "The lowest plasmon is taken as the first energy at which ε₁ rises through zero with an ε₂ under 2, or under 5 if that zero is sharp. The strongest peak of energy loss can lie far higher. Over 8 eV ε₁ often grazes zero, so the plasmon can be many eV wide, and another zero could have counted. Its energy hasn't been tested against measurement."], "structure": {"cell": {"a": 8.094, "b": 4.558, "c": 10.423}, "sites": [["Ba", "4c", 0.0132, 0.25, 0.1964], ["Al", "4c", 0.1316, 0.25, 0.561], ["Sn", "4c", 0.2836, 0.25, 0.9259]], "relaxed_in": "r²SCAN", "starting_structure": "a calculated one from the Alexandria database"}, "values": {"unscreened_plasma_energy_of_free_electrons_eV": 2.61, "least_unscreened_plasma_energy_over_polarisations_eV": 1.9, "polarisation_of_plasmon_and_onset": "along c", "lowest_plasmon_eV": 11.06, "interband_onset_eV": null, "reflectance_percent": {"450 nm": 47, "550 nm": 45, "633 nm": 43, "650 nm": 43}, "permittivity_at_633_nm": {"ε1": 8.1, "ε2": 14}, "dip_in_reflectance": {"wavelength_nm": 630, "reflectance_percent": 43}, "interband_ε2": {"0.5 eV": 21, "0.75 eV": 22, "1 eV": 24, "1.25 eV": 17, "1.5 eV": 15, "2 eV": 14, "3 eV": 17, "5 eV": 5.5}, "colour_CIELAB": {"L*": 73, "a*": -2, "b*": -2, "C*": 3}, "sunlight_absorbed_by_an_opaque_piece_percent": 52, "daylight_through_a_10_nm_film_percent": 27, "width_of_hyperbolic_range_eV": 0.0, "absorption_of_a_small_sphere_in_water_um2_per_um3": {"400 to 700 nm": 13, "700 to 1350 nm": 6.3}, "mean_interband_ε2_from_800_to_2500_nm": 20}, "ground_state": {"method": "r²SCAN", "program": "dft", "energy_above_hull_meV_per_atom": 64, "magnetic_order": "none"}, "notes_on_the_results": {"notes": ["The free electrons' plasma energy is 2.61 eV (1.9 along a, 2.9 along b and 2.9 along c). The plasmon is given for light polarised along c, where the crystal conducts best. That polarisation's ε₁ first rises through zero at 0.50 eV, but with an ε₂ of 32 that is too damped to count as a plasmon. The lowest zero that is sharp, or has little loss, is the plasmon at 11.06 eV.", "Up to 8 eV, the mean ε₂ of the transitions between bands has local peaks of 25 at 0.9 eV and 17 at 2.4 eV. For light polarised along c, the ε₂ of the transitions between bands is already over 1 at 0.3 eV, the lowest energy that is looked at, so no onset is given. A clear window, in which it stays under 1 just above the plasmon, is looked for only where the plasmon lies under 5 eV.", "At 633 nm, depending on the polarisation, it reflects 40% along a, 47% along b and 42% along c, a contrast of 7 points.", "The absorption of a small sphere of it in water has no strong, clear peak between 0.5 and 5 eV, but rises to 92 μm² per μm³ by 5 eV. The sphere's plasmon needs ε₁ near −3.5 and a small ε₂.", "From 2.84 eV to 3.36 eV, ε₁ is negative for one polarisation and positive for another, and that is the widest of several such stretches. But to count as hyperbolic it has to be larger in size than ε₂ in both, and no such range is 0.05 eV wide. Within that stretch it comes nearest at 3.13 eV, where ε is 3.6 + 19i along a, −3.5 + 19i along b and −0.48 + 13i along c.", "The remaining notes are on the crystal's structure and ground state.", "Another structure of this formula, one from Alexandria in space group P6_3/mmc, lies 55 meV per atom below the crystal."]}, "run_times": {"this_property": ["r²SCAN single point with independent-particle optics (12 atoms, 168 k-points, 84-point k-mesh for the optics, 179 bands, k·p interpolation between the k-points): 3.8 min on 4 vCPUs (Intel Xeon)."]}}